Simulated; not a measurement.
{"formula": "Y2FeAl8", "space_group": "P4/mmm", "property": "magnetic moments under pressure", "method": {"name": "r²SCAN, from cells of slightly less and more volume with the shape and atoms relaxed, at 0 K", "program": "dft", "known_error": "In our tests of r²SCAN on three strongly magnetic metals, the net moment's fall with pressure was within 12% of the measured one in two of them, but three times too small in YFe₂, and in 29 crystals whose d ln m/d ln V was 1 or more, another meta-GGA found no magnetic order in half, and typically differed by a factor of two in the rest."}, "notes": ["The remaining notes are on the crystal's structure and ground state.", "r²SCAN puts the magnetic metals Cr, Fe and Co too low in energy beside many of their compounds, so one that has been made can seem unstable, most of all where that element is among its competing phases.", "r²SCAN can give a metal moments that are too large, or that the real one lacks, and can choose the wrong order."], "structure": {"cell": {"a": 4.221, "c": 11.155}, "sites": [["Y", "2g", 0, 0, 0.3077], ["Fe", "1a", 0, 0, 0], ["Al", "2e", 0, 0.5, 0.5], ["Al", "2h", 0.5, 0.5, 0.308], ["Al", "4i", 0, 0.5, 0.1165]], "relaxed_in": "r²SCAN", "starting_structure": "a calculated one from the Alexandria database"}, "values": {"log_moment_slope_with_log_volume": 2.03, "hydrostatic_bulk_modulus_GPa": 86.7}, "ground_state": {"method": "r²SCAN", "program": "dft", "energy_above_hull_meV_per_atom": 36, "magnetic_order": "antiferromagnetic"}, "notes_on_the_results": {"notes": ["With 2% less and more volume (steps of 0.02 in ln V), and the shape and atoms relaxed, in the same magnetic order, the pressure changes by +1.81 and −1.66 GPa, which is a bulk modulus of 86.7 GPa. Each 1% of volume changes a by 0.34% and c by 0.32%.", "The integral of the spin density's size, which is 0.22 μB per atom, changes by −4.14% when squeezed and by +4.00% when stretched, so d ln m/d ln V is 2.03."]}, "run_times": {"this_property": ["r²SCAN relaxation in a fixed cell, 5 runs (22 atoms, 243 k-points, spin-polarised): from 14 s (1 step) to 21 s (3 steps) on 16 vCPUs (AMD EPYC), summing to 89 s."]}}